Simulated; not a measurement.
{"formula": "Tl2Mn2SnS6", "space_group": "C2/m", "property": "electric field gradients and quadrupole couplings", "method": {"name": "r²SCAN", "program": "dft", "known_error": "In our tests on 74 crystals, none a known magnet or with a U, 83 quadrupole couplings lay typically 10% from the measured ones, but small ones can be far off, and in four salts with nearly degenerate d orbitals Fe's Mössbauer splittings were mostly 1.6 to 3 times too large."}, "notes": ["The gradients are for atoms at rest. Vzz is the tensor's principal value of largest size. A coupling is the size of eQVzz/h, for the isotope's tabulated quadrupole moment Q (Stone, IAEA, INDC(NDS)-0833, 2021). A site's number counts its element's sites in the structure's order.", "Spin–orbit coupling is left out, which can move the gradients at and beside Tl and Sn. In our tests it moved some heavy elements' by next to nothing, and Bi's in Bi₂Se₃ by over half.", "We haven't compared a gradient at Tl with measurement, so the known error doesn't cover it.", "The gradients are those of the magnetic state, whose order, uneven filling of the orbitals or slight distortion can give a site a gradient or an asymmetry that the structure's symmetry forbids. Where it makes a site's atoms differ, the largest is given. An NQR line leaves out the hyperfine field of that order, which would split it.", "The remaining notes are on the crystal's structure and ground state.", "Without a U, r²SCAN can turn an insulating sulfide or selenide with moments into a metal, as r²SCAN did GaV₄S₈ in our tests, though most such metals had no gap in HSE06 either.", "r²SCAN can give a metal moments that are too large, or that the real one lacks, and can choose the wrong order."], "caution": "Some of these results are doubtful; see the notes after them.", "structure": {"cell": {"a": 6.243, "b": 10.978, "c": 7.759, "beta": 104.38}, "sites": [["Tl", "4g", 0, 0.1631, 0], ["Mn", "4h", 0, 0.3321, 0.5], ["Sn", "2c", 0, 0, 0.5], ["S", "4i", 0.285, 0, 0.3157], ["S", "8j", 0.2332, 0.1709, 0.6821]], "relaxed_in": "r²SCAN", "starting_structure": "a calculated one from the Alexandria database"}, "values": {"sites": {"Tl": {"Vzz_1e21_V_per_m2": -11.2, "asymmetry": 0.12}, "Mn": {"Vzz_1e21_V_per_m2": 0.49, "asymmetry": 0.02, "Vzz_axis": "towards a neighbouring S", "isotope": "55Mn", "quadrupole_coupling_size_MHz": 3.94, "highest_NQR_line_MHz": 1.18}, "Sn": {"Vzz_1e21_V_per_m2": -3.68, "asymmetry": 0.33}, "S1": {"Vzz_1e21_V_per_m2": -3.87, "asymmetry": 0.86, "isotope": "33S", "quadrupole_coupling_size_MHz": 6.5, "highest_NQR_line_MHz": 3.63}, "S2": {"Vzz_1e21_V_per_m2": -3.59, "asymmetry": 0.77, "isotope": "33S", "quadrupole_coupling_size_MHz": 6.02, "highest_NQR_line_MHz": 3.29}}}, "ground_state": {"method": "r²SCAN", "program": "dft", "energy_above_hull_meV_per_atom": 27, "magnetic_order": "ferromagnetic"}, "notes_on_the_results": {"notes": ["At Mn, a coarser mesh of k-points changes the gradient by 5%.", "By Löwdin's projections, Mn's d orbitals hold 5.31 electrons, and dxy + dx²−y² − (dxz + dyz)/2 − dz² is +0.05, with z along the axis of Vzz. These counts move charge from anions to cations, so they compare only between sites with like neighbours, and to about 0.03 electron. A positive imbalance makes Vzz more positive, but uneven p orbitals, which aren't counted, often outweigh it.", "At Tl, Sn, S1 and S2, a coarser mesh of k-points may change the gradient by up to a quarter, or by 0.04 × 10²¹ V/m² where it is small.", "Where the asymmetry is near 1, Vzz's sign and axis say little."]}, "run_times": {"this_property": ["r²SCAN single point with electric field gradients, 2 runs (11 atoms, spin-polarised): 45 s (384 k-points) and 1.7 min (800 k-points) on 16 vCPUs (Intel Xeon).", "r²SCAN single point (11 atoms, 480 k-points, spin-polarised): 81 s on 16 vCPUs (Intel Xeon).", "Together these used 61 vCPU-minutes."]}}